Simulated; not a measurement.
{"formula": "TiCoSn", "space_group": "F-43m", "property": "relaxed structure and ground state", "method": {"name": "r²SCAN0", "program": "dft", "in_general": "The crystal is relaxed with density functional theory in a plane-wave PAW code, using r²SCAN0, a hybrid of r²SCAN with a quarter of exact exchange, with spin. DFT starts from a learned potential's guess (PET-MAD or PET-OMat) where that lies near the starting structure, and from the starting structure too where the guess goes far. A few collinear magnetic orders are tried wherever a moment survives, and the relaxation keeps the starting symmetry unless such an order lowers it. All this is at 0 K, for perfectly ordered crystals, without zero-point energy, spin–orbit coupling, a Hubbard U or long-range dispersion forces. Here r²SCAN relaxes each crystal first and searches its magnetic orders. r²SCAN0 then relaxes it again on a coarser k-mesh, and its energy is corrected to the usual mesh by the change that r²SCAN shows between the two. In HSE06, where we tested it, that leaves an error of about 2 meV per atom in an insulator, and up to 20 in a metal. Where both functionals give a crystal no moments and a gap of over 0.15 eV, and r²SCAN shows that the coarser mesh displaces its structure, that is corrected in the same way.", "caveats": ["In a magnetic alloy or element, r²SCAN0 has several states of the d orbitals, and one of lower symmetry may lie below this one. In our tests in HSE06 one did in four of eight such metals, by 0.04 to 0.21 eV per atom.", "The hcp Co that was compared keeps the crystal's symmetry. In our tests in HSE06, a state of its d orbitals with lower symmetry lay up to 0.11 eV per atom below that, though still above fcc Co."]}, "notes": ["In a magnetic alloy or element, r²SCAN0 has several states of the d orbitals, and one of lower symmetry may lie below this one. In our tests in HSE06 one did in four of eight such metals, by 0.04 to 0.21 eV per atom.", "r²SCAN0 began from r²SCAN's result, and ran on a coarser k-mesh. Its energy is corrected to the usual mesh by the change that r²SCAN shows between the two, which in a metal leaves it uncertain by 5 to 20 meV per atom.", "The hcp Co that was compared keeps the crystal's symmetry. In our tests in HSE06, a state of its d orbitals with lower symmetry lay up to 0.11 eV per atom below that, though still above fcc Co."], "values": {"volume_Å3_per_atom": 18.14, "density_g_per_cm3": 6.88, "formation_energy_eV_per_atom": -0.263, "band_gap_eV": 0.0, "magnetic_order": "ferrimagnetic", "net_spin_moment_μB_per_formula_unit": 0.99, "largest_atomic_spin_moment_μB": 1.98}, "structure": {"cell": {"a": 6.015}, "sites": [["Ti", "4a", 0, 0, 0], ["Co", "4c", 0.25, 0.25, 0.25], ["Sn", "4b", 0.5, 0.5, 0.5]], "relaxed_in": "r²SCAN0", "starting_structure": "a calculated one from the Materials Project", "before_relaxation": {"space_group": "F-43m", "cell": {"a": 5.951}, "sites": [["Ti", "4a", 0, 0, 0], ["Co", "4c", 0.25, 0.25, 0.25], ["Sn", "4b", 0.5, 0.5, 0.5]]}}, "notes_on_the_results": {"notes": ["Relaxed TiCoSn: space group F-43m, 3 atoms in the primitive cell, 18.14 Å³ per atom, 6.88 g/cm³", "Neighbours: Ti has 4 Co at 2.60 Å and 6 Sn at 3.01 Å. Co has 4 Ti at 2.60 Å and 4 Sn at 2.60 Å. Sn has 4 Co at 2.60 Å and 6 Ti at 3.01 Å.", "Formation energy: −0.263 eV per atom, from ω-Ti (space group P6/mmm, ferrimagnetic in the lowest state that our search found in r²SCAN0, unlike the real metal; r²SCAN0 puts this form 99 meV per atom lower than hcp Ti), hcp Co (space group P6_3/mmc, antiferromagnetic in the lowest state that our search found in r²SCAN0, unlike the real metal) and grey Sn (space group Fd-3m).", "Magnetism: ferrimagnetic, with a net moment of 0.99 μB per formula unit (μ₀M = 0.211 T). The moments within atomic spheres, whose radii are about 0.4 of each atom's shortest bond and so grow with it, are Ti −0.79, Co 1.98, Sn 0.05 μB. r²SCAN puts a state with other moments lower, but this is the lowest that r²SCAN0 reached. In r²SCAN itself, the best order with opposed spins lies 29 meV per Co below parallel spins.", "r²SCAN had relaxed the crystal to 17.42 Å³ per atom.", "Band gap (r²SCAN0): none, so it is a metal."]}, "run_times": {"this_calculation": ["The learned potential PET-OMat, first guess at the structure, which DFT may not use (3 atoms): 9 s on 4 vCPUs (AMD EPYC).", "r²SCAN single point, 13 runs: from 6 s (3 atoms, 9×9×9 k-mesh, light settings) to 48 s (12 atoms, 216 k-points, spin-polarised, light settings) on 4 vCPUs (Intel Xeon), summing to 4.5 min.", "r²SCAN single point (6 atoms, 2,048 k-points, spin-polarised): 58 s on 16 vCPUs (Intel Xeon).", "r²SCAN relaxation (3 atoms, 9×9×9 k-mesh, spin-polarised, 4 steps): 16 s on 4 vCPUs (Intel Xeon).", "r²SCAN relaxation, 2 runs (spin-polarised): 9 s (3 atoms, 16×16×16 k-mesh, 4 steps) and 56 s (6 atoms, 2,048 k-points, 6 steps) on 16 vCPUs.", "r²SCAN single point (6 atoms, 432 k-points, spin-polarised, light settings): 91 s on 4 vCPUs (Intel Xeon).", "r²SCAN0 single point, 6 runs (spin-polarised): from 49 s (3 atoms, 432 k-points) to 11 min (6 atoms, 216 k-points) on 16 vCPUs, summing to 20 min.", "r²SCAN0 relaxation, 3 runs (spin-polarised): from 1.9 min (3 atoms, 432 k-points, 4 steps) to 14 min (6 atoms, 216 k-points, 6 steps) on 16 vCPUs, summing to 19 min.", "Together these used 11 vCPU-hours."]}}